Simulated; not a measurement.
{"guest": "Ge", "face": "TiSi(210)", "about": "Ge in place of Si, from the face inwards. That bears on whether it gathers at the face of a growing film of TiSi, or is buried in it. The face was cut from the crystal with a = 6.52, b = 3.63, c = 4.99 Å, with Si and Ti outermost.", "method": "Plane-wave PAW DFT in VASP 6.6.1, with its usual datasets at 450 eV. rev-vdW-DF2 made the structures, from the proposals of the learned potential PET-MAD. RPBE, BEEF-vdW and r²SCAN+rVV10 are single points on those, with all lengths scaled to each one's own lattice. The face is an ideal one, in a small cell with no other defect, and energies are electronic unless they say otherwise. The slab is Ti40Si40, 10.6 Å thick with its lowest 24 atoms held, in a cell of 0.97 nm² by 24 Å. Its k-mesh is 2×2 shifted for structures and 3×4 shifted for energies, which are extrapolated from a Gaussian smearing of 0.2 eV, and have a dipole correction. The slab's runs have no spin, and each state was tested for a magnet from one start in rev-vdW-DF2. Against rev-vdW-DF2's, lengths are +1.0% in RPBE, +0.1% in BEEF-vdW, -0.2% in r²SCAN+rVV10. The guest is counted from solid Ge, and the atom that it replaces from solid Si, which needn't be in equilibrium with this compound.", "search": "One Si atom was replaced in each of 4 of its planes. At each site, PET-MAD relaxed 32 starts up to 1.5 Å off the site, and DFT the lowest one or two that stayed within 2.4 Å of it and left the other atoms on theirs. Any structure in which whole planes of the film had slid was set aside, even if lower, since these values are for the unfaulted film. The guest may be lower between the atoms, on top of the face, or where a neighbour has filled the site, none of which is sought here, and nor is any barrier.", "known_errors": ["Our check against measurements, mostly quoted ones, had only lone atoms in pure metals, with no halogen and only two on a lattice site. It added the interstitials' zero-point energies. For the deepest H's energy against the enthalpy of solution in the bulk, in 14 cases (H), rev-vdW-DF2 was off by a mean 0.11 eV (24% of their mean size), and by 21% in the changes between them, which met our mark. The first figure is 42% in RPBE, 52% in BEEF-vdW and 23% in r²SCAN+rVV10. For the face's state against the deepest, beside the enthalpy of segregation, in 15 cases (C, S, Si and H), rev-vdW-DF2 was off by a mean 0.29 eV (23% of their mean size), and by 56% in the changes between them, which missed our mark. The first figure is 25% in RPBE, 25% in BEEF-vdW and 30% in r²SCAN+rVV10. Those on a lattice site were off by 0.70 eV (50%) and 0.75 eV (79%), against measurements that we had marked beforehand as weak.", "In random samples, the differences between a case's states and tops moved by a mean 0.01 eV (1% of their mean size) and at most 0.10 eV, in 174 cases, with two more k-points each way in rev-vdW-DF2. Lone atoms' formation energies then moved by a mean 0.01 eV (1% of their mean size) and at most 0.14 eV, in 171 cases. The Bader charges' grid wasn't tested.", "Our DFT code, a second code with its own datasets, differed on the energies between states and tops by a mean 0.02 eV (1% of their mean size) and at most 0.14 eV, in 122 cases, and in r²SCAN+rVV10 by a mean 0.02 eV (1% of their mean size) and at most 0.15 eV, in 122 cases. It didn't repeat the formation energies.", "On lattice sites, a larger slab moved those differences in rev-vdW-DF2 by a mean 0.11 eV (13% of their mean size) and at most 0.53 eV, in 18 cases, and the formation energies by a mean 0.09 eV (5% of their mean size) and at most 0.59 eV, in 20 cases.", "Between the atoms, a larger slab moved those differences in rev-vdW-DF2 by a mean 0.08 eV (4% of their mean size) and at most 0.37 eV, in 9 cases, and the formation energies by a mean 0.05 eV (4% of their mean size) and at most 0.20 eV, in 9 cases.", "With three times the starts, on the same potential, 1 of 119 states and 1 of 15 tops were new or over 0.05 eV lower."], "sites": [{"site_under_the_outermost_atoms_Å": 0.0, "the_guest_lies": "in the site", "formation_energy_eV": {"rev-vdW-DF2": -0.19, "RPBE": -0.13, "BEEF-vdW": -0.15, "r²SCAN+rVV10": -0.19, "range": "0.06 eV, 36% of their mean size", "signs": "agree"}, "energy_over_that_at_5.0_Å_eV": {"rev-vdW-DF2": -0.56, "RPBE": -0.59, "BEEF-vdW": -0.66, "r²SCAN+rVV10": -0.54, "range": "0.12 eV, 20% of their mean size", "signs": "agree"}, "in_rev-vdW-DF2": {"move_off_the_site_Å": 0.1, "height_over_the_clean_face's_outermost_atoms_Å": 0.09, "nearest_neighbours_Å": {"Si": [2.44], "Ti": [2.57, 2.63, 2.69, 2.76, 2.84]}, "bader_charge_e": -1.07, "largest_move_of_a_film_atom_Å": 0.03, "it_and_its_neighbours_Å": "Ge 0.00 0.00 0.09; Si 0.94 2.12 -0.68; Ti -2.32 -0.99 -0.42; Ti 0.64 -2.37 -0.85; Ti 2.64 0.11 -0.42; Ti 0.08 0.18 -2.66; Ti -1.65 2.12 -0.85"}}, {"site_under_the_outermost_atoms_Å": 0.7, "the_guest_lies": "in the site", "formation_energy_eV": {"rev-vdW-DF2": 0.08, "RPBE": 0.16, "BEEF-vdW": 0.17, "r²SCAN+rVV10": 0.11, "range": "0.09 eV, 69% of their mean size", "signs": "agree"}, "energy_over_that_at_5.0_Å_eV": {"rev-vdW-DF2": -0.29, "RPBE": -0.3, "BEEF-vdW": -0.33, "r²SCAN+rVV10": -0.24, "range": "0.09 eV, 31% of their mean size", "signs": "agree"}, "in_rev-vdW-DF2": {"move_off_the_site_Å": 0.17, "height_over_the_clean_face's_outermost_atoms_Å": -0.5, "nearest_neighbours_Å": {"Si": [2.42, 2.64], "Ti": [2.52, 2.6, 2.63, 2.66, 2.92]}, "bader_charge_e": -1.02, "largest_move_of_a_film_atom_Å": 0.05, "it_and_its_neighbours_Å": "Ge 0.00 0.00 -0.50; Si -2.32 0.50 0.01; Ti 1.63 -1.92 -0.41; Ti 2.27 1.23 -0.84; Ti -1.57 -2.08 -0.83; Si 0.18 1.63 -2.57; Ti -0.68 2.57 -0.42; Ti 0.83 -0.90 -3.15"}}, {"site_under_the_outermost_atoms_Å": 3.4, "the_guest_lies": "in the site", "formation_energy_eV": {"rev-vdW-DF2": 0.4, "RPBE": 0.5, "BEEF-vdW": 0.54, "r²SCAN+rVV10": 0.38, "range": "0.16 eV, 35% of their mean size", "signs": "agree"}, "energy_over_that_at_5.0_Å_eV": {"rev-vdW-DF2": 0.03, "RPBE": 0.03, "BEEF-vdW": 0.04, "r²SCAN+rVV10": 0.03, "range": "0.01 eV, of values near zero", "signs": "too near zero to tell"}, "in_rev-vdW-DF2": {"move_off_the_site_Å": 0.06, "height_over_the_clean_face's_outermost_atoms_Å": -3.32, "nearest_neighbours_Å": {"Si": [2.45, 2.45], "Ti": [2.54, 2.56, 2.57, 2.58, 2.61, 2.79, 2.84]}, "bader_charge_e": -1.2, "largest_move_of_a_film_atom_Å": 0.06, "it_and_its_neighbours_Å": "Ge 0.00 0.00 -3.32; Si -0.92 -2.13 -2.55; Si 1.54 -0.96 -4.98; Ti -0.04 -0.19 -0.79; Ti -0.60 2.39 -2.64; Ti -0.18 1.10 -5.64; Ti 2.37 1.01 -3.14; Ti -2.60 -0.11 -3.14; Ti 1.69 -2.12 -2.66; Ti -0.80 -2.03 -5.13"}}, {"site_under_the_outermost_atoms_Å": 5.0, "the_guest_lies": "in the site", "formation_energy_eV": {"rev-vdW-DF2": 0.37, "RPBE": 0.46, "BEEF-vdW": 0.5, "r²SCAN+rVV10": 0.35, "range": "0.15 eV, 36% of their mean size", "signs": "agree"}, "in_rev-vdW-DF2": {"move_off_the_site_Å": 0.05, "height_over_the_clean_face's_outermost_atoms_Å": -4.97, "nearest_neighbours_Å": {"Si": [2.45, 2.46], "Ti": [2.56, 2.59, 2.59, 2.6, 2.61, 2.78, 2.82]}, "bader_charge_e": -1.15, "largest_move_of_a_film_atom_Å": 0.05, "it_and_its_neighbours_Å": "Ge 0.00 0.00 -4.97; Si -0.13 -1.81 -3.33; Si 2.27 -0.56 -5.75; Ti -1.62 1.87 -5.63; Ti -2.23 -1.30 -5.13; Ti 1.61 2.03 -5.13; Ti 0.19 -0.08 -7.56; Ti -0.83 0.78 -2.63; Ti 0.70 -2.61 -5.61; Ti 2.09 -0.51 -3.14"}}], "run_times": ["rev-vdW-DF2 single points on a crystal at several volumes in VASP, 3 runs (2 to 8 atoms): 395 to 756 s each on 16 vCPUs (AMD EPYC, Intel Xeon).", "RPBE single points on a crystal at several volumes in VASP, 3 runs (2 to 8 atoms): 23 to 211 s each on 16 vCPUs (AMD EPYC, Intel Xeon).", "BEEF-vdW single points on a crystal at several volumes in VASP, 3 runs (2 to 8 atoms): 395 to 566 s each on 16 vCPUs (AMD EPYC, Intel Xeon).", "r²SCAN+rVV10 single points on a crystal at several volumes in VASP, 3 runs (2 to 8 atoms): 207 to 863 s each on 16 vCPUs (AMD EPYC).", "a search with the learned potential PET-MAD, 5 runs (80 atoms): 52 to 89 s each on 16 vCPUs (AMD EPYC, Intel Xeon).", "rev-vdW-DF2 relaxation of a slab in VASP, with the learned potential PET-MAD choosing the steps, 6 runs (80 atoms): 752 to 2,832 s each on 16 vCPUs (AMD EPYC, Intel Xeon).", "rev-vdW-DF2 single point on a slab in VASP, with Bader's charges by critic2, 5 runs (80 atoms): 3,969 to 7,556 s each on 16 vCPUs (AMD EPYC, Intel Xeon).", "RPBE, BEEF-vdW and r²SCAN+rVV10 single points on a slab in VASP, 5 runs (80 atoms): 6,242 to 27,537 s each on 16 vCPUs (AMD EPYC, Intel Xeon).", "rev-vdW-DF2 test for spin in VASP, 5 runs (80 atoms): 1,394 to 9,900 s each on 16 vCPUs (AMD EPYC)."]}